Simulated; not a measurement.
{"formula": "Cs2NaBiCl6", "space_group": "Fm-3m", "property": "Raman spectrum", "method": {"name": "harmonic modes at Γ, from force constants by displacements in r²SCAN+rVV10, and Born charges and Raman tensors by perturbation theory in r²SCAN, with Placzek's formula for a powder's areas at 532 nm and 300 K, off resonance", "program": "The DFT code, with our own scripts for the modes, their symmetries and their areas", "known_error": "In our tests on 40 insulators, half of 110 measured Raman lines were met within 1.4%, and nine in ten within 7%; the line of largest area was the one that is measured strongest in 8 of 10 crystals (whose spectra we took from memory), and no efficiency was set against a measured one."}, "notes": ["Strongest means of largest area. Widths aren't calculated, and a narrow line may stand taller.", "Only a few kinds of bond are examined in naming a mode's motion, so it may also stretch others.", "The vibrations are calculated without spin–orbit coupling, which can shift them with such heavy atoms.", "The remaining notes are on the crystal's structure and ground state.", "Without spin–orbit coupling, the gap in r²SCAN+rVV10 of a compound of Pb, Bi or Po can be far wider than the real one, as it is in PbTe and Bi₂Te₃.", "With spin–orbit coupling a gap in r²SCAN+rVV10 is usually too narrow, so it needn't be nearer the real one than the gap without."], "caution": "Some of these results are doubtful; see the notes after them.", "structure": {"cell": {"a": 10.767}, "sites": [["Cs", "8c", 0.25, 0.25, 0.25], ["Na", "4a", 0, 0, 0], ["Bi", "4b", 0.5, 0.5, 0.5], ["Cl", "24e", 0.2502, 0, 0]], "relaxed_in": "r²SCAN+rVV10", "starting_structure": "a measured one from the Crystallography Open Database"}, "values": {"lines_allowed_by_symmetry": 4, "strongest_line_cm-1": 108, "strongest_line_percent_of_area": 83, "strongest_line_efficiency_1e-9_per_cm_per_sr": 580, "total_efficiency_1e-9_per_cm_per_sr": 710, "lines": [{"frequency_cm-1": 43, "symmetry": "T2g", "area_percent_of_strongest": null, "kinetic_energy_and_motion": "Cs 100%"}, {"frequency_cm-1": 108, "symmetry": "T2g", "area_percent_of_strongest": 100, "kinetic_energy_and_motion": "Cl 100%; bends BiCl₆ groups"}, {"frequency_cm-1": 235, "symmetry": "Eg", "area_percent_of_strongest": "<1", "kinetic_energy_and_motion": "Cl 100%; stretches Bi–Cl antisymmetrically"}, {"frequency_cm-1": 288, "symmetry": "A1g", "area_percent_of_strongest": 20, "kinetic_energy_and_motion": "Cl 100%; stretches Bi–Cl symmetrically"}], "optical_modes_by_where_symmetry_allows_them": {"Raman": "A1g + Eg + 2T2g", "infrared": "4T1u", "neither Raman nor infrared": "T1g + T2u"}, "mean_electronic_permittivity": 2.97}, "ground_state": {"method": "r²SCAN+rVV10", "program": "dft", "energy_above_hull_meV_per_atom": 0, "magnetic_order": "none"}, "notes_on_the_results": {"notes": ["Its lines under 50 cm⁻¹ aren't counted among the strongest, in the shares or in the efficiencies. They lie close to the laser's own line, and their areas go nearly as the inverse square of an unsure frequency. As calculated, and in percent of the strongest line above 50 cm⁻¹, the area is 13 at 43 cm⁻¹.", "The lowest frequency is too near zero to tell whether the crystal would distort, since for such a vibration a real one under 21 cm⁻¹ can't be told from an imaginary one.", "An imaginary mode, T1g at 19i cm⁻¹, isn't Raman-active, and so isn't among the lines.", "Its harmonic spectrum, by frozen waves, has a mode of 18i cm⁻¹ at Γ, so the crystal may distort at 0 K, and all of this is for the undistorted structure."]}, "run_times": {"this_property": ["r²SCAN+rVV10 finite-difference Γ-point phonons with their ground state (10 atoms, 3×3×3 k-mesh): 21 s on 16 vCPUs (AMD EPYC).", "r²SCAN DFPT permittivity and Born charges with their ground state (10 atoms, 3×3×3 k-mesh, further k-points of its own for the field's response): 26 s on 4 vCPUs (AMD EPYC).", "r²SCAN DFPT Raman tensors and χ⁽²⁾ with their ground state (10 atoms, 2×2×2 k-mesh, 4×4×4 k-mesh for the density and further k-points of its own for the field's response): 33 s on 16 vCPUs (Intel Xeon).", "Together these used 16 vCPU-minutes."]}}